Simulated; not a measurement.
{"formula": "BaSiO3", "space_group": "C2/c", "property": "Seebeck coefficient against doping and temperature", "of": {"carriers": "holes"}, "method": {"name": "Boltzmann equation at a constant relaxation time, on HSE06's bands with spin–orbit coupling, as our own script fitted them to its levels and r²SCAN's", "program": "The DFT code and BoltzTraP2 26.3.1", "known_error": "In our only tests with gaps over 1 eV in r²SCAN, on three oxides and TiCoSb, whose gaps reach 2.2 eV, it fell short of all 14 measured coefficients, typically by a third. Our checks add no k-points between the lines that a note describes, so a value can occasionally be off by several times what they show, above all where many bands cross near an edge, as in a supercell."}, "notes": ["Each mass is that of one parabolic band with as many holes and the same conductivity or Seebeck coefficient.", "The values without an axis are for grains of all orientations side by side. In so low a symmetry the axes are the conductivity's principal ones, which are found anew at each doping and temperature.", "While one sign of carrier conducts, the coefficient depends on how the relaxation time changes with energy, and not on its length. The second set of values has scattering in proportion to the density of states, which in doped crystals missed measurements by more, nearly always falling short, and sometimes had the wrong sign.", "Doping only moves the Fermi level in the static crystal's bands, which is crude at 10²¹ per cm³. Phonon drag and polarons are left out, and whether the crystal can be so doped or so heated isn't calculated.", "The remaining notes are on the crystal's structure and ground state.", "The gap in r²SCAN is typically 20 to 30% too narrow, by our tests."], "caution": "Some of these results are doubtful; see the notes after them.", "values": {"net_doping_per_cm3": [1e+18, 1e+19, 1e+20, 1e+21], "seebeck_coefficient_microvolt_per_K": {"300 K": [735, 537, 338, 137], "600 K": [802, 604, 406, 211], "900 K": [841, 643, 444, 248]}, "seebeck_coefficient_with_scattering_by_density_of_states_microvolt_per_K": {"300 K": [745, 546, 348, 156], "600 K": [803, 605, 406, 208], "900 K": [834, 636, 437, 239]}, "seebeck_coefficient_by_axis_microvolt_per_K": {"best conducting": {"300 K": [731, 533, 334, 132], "600 K": [null, null, null, null], "900 K": [null, null, null, null]}, "second": {"300 K": [719, 520, 321, 117], "600 K": [null, null, 428, 224], "900 K": [844, 646, 447, 245]}, "third": {"300 K": [780, 581, 382, 182], "600 K": [null, null, 381, 185], "900 K": [821, 622, 424, 228]}}, "conductivity_over_relaxation_time_1e18_per_ohm_m_s": {"300 K": [0.0022, 0.022, 0.21, 1.8], "600 K": [0.0015, 0.015, 0.15, 1.4], "900 K": [null, null, null, null]}, "conductivity_over_relaxation_time_by_axis_1e18_per_ohm_m_s": {"best conducting": {"300 K": [0.0042, 0.042, 0.42, 3.4], "600 K": [null, null, null, null], "900 K": [null, null, null, null]}, "second": {"300 K": [0.0014, 0.014, 0.14, 1.1], "600 K": [0.00083, 0.0083, 0.082, 0.8], "900 K": [0.00072, 0.0072, 0.072, 0.69]}, "third": {"300 K": [0.00088, 0.0088, 0.088, 0.86], "600 K": [0.00082, 0.0082, 0.082, 0.72], "900 K": [0.00062, 0.0062, 0.061, 0.56]}}, "fermi_level_below_the_valence_band_top_eV": {"300 K": [-0.18, -0.12, -0.06, 0.01], "600 K": [-0.4, -0.28, -0.16, -0.03], "900 K": [-0.63, -0.45, -0.27, -0.09]}, "conductivity_mass_in_electron_masses": {"300 K": [13, 13, 13, 16], "600 K": [19, 19, 19, 20], "900 K": [null, null, null, null]}, "seebeck_mass_in_electron_masses": {"300 K": [6.5, 6.5, 6.4, 5.4], "600 K": [5.5, 5.5, 5.4, 5.3], "900 K": [4.9, 4.9, 4.9, 4.8]}, "highest_power_factor_over_relaxation_time_1e10_W_per_m_K2_s": {"300 K": 3.9, "600 K": 6.2, "900 K": null}, "doping_at_that_power_factor_per_cm3": {"300 K": 5e+20, "600 K": 1e+21, "900 K": null}, "seebeck_coefficient_at_that_power_factor_microvolt_per_K": {"300 K": 194, "600 K": 211, "900 K": null}, "gap_of_these_bands_eV": 6.28}, "structure": {"cell": {"a": 12.977, "b": 7.513, "c": 11.343, "beta": 111.82}, "sites": [["Ba", "4c", 0.25, 0.25, 0], ["Ba", "8f", 0.0879, 0.2376, 0.4991], ["Si", "4e", 0, 0.8208, 0.25], ["Si", "8f", 0.1188, 0.463, 0.2466], ["O", "4e", 0, 0.3796, 0.25], ["O", "8f", 0.0448, 0.0763, 0.8826], ["O", "8f", 0.101, 0.316, 0.748], ["O", "8f", 0.125, 0.4121, 0.1128], ["O", "8f", 0.2145, 0.4122, 0.379]], "relaxed_in": "r²SCAN", "starting_structure": "a calculated one from the Alexandria database"}, "ground_state": {"method": "r²SCAN", "program": "dft", "energy_above_hull_meV_per_atom": 0, "magnetic_order": "none"}, "notes_on_the_results": {"notes": ["The holes are so heavy that they may hop rather than move in bands, which the calculation assumes.", "The bands are r²SCAN's, corrected by a fit to HSE06's own levels at 36 k-points. Near the edges the fit misses a point that is left out of it by about 1 meV, on average.", "The bands have a gap of 6.28 eV, against a gap of 5.20 eV in r²SCAN with spin–orbit coupling.", "Within 0.3 eV of their top, the valence bands have maxima at the zone-boundary point k = (0.5, 0.5, 0) (one valley), at the zone-boundary point k = (1, 0, 0) (one valley, 0.14 eV lower), at the zone-boundary point k = (1, 0, 0) (one valley, 0.20 eV lower) and at a point near k = (0.17, 0, 0.28) (one valley, 0.29 eV lower). Here k is in the reciprocal axes of the conventional cell. Valleys with a barrier of under 15 meV between them count as one. Where two bands cross, the interpolation can make the crossing look like a valley.", "The sums count the calculated bands' states within 1.2 eV of the band edges, with BoltzTraP2's limit on the Fermi function's argument (fd._FD_XMAX) set to 60. For the second set, our script finds the mean squared velocity at each energy in bins of 0.005 meV, on up to eight randomly shifted k-meshes.", "BoltzTraP2 interpolated the bands from 299 k-points that symmetry leaves distinct, and misses further points near the edges by about 1 meV. The crystal's lattice planes lie up to 10.5 Å apart, so each k-point near a band edge was put on a line of 12 across the zone, at right angles to those planes. As a check, the sums were repeated with lines of half as many, and with a Fourier series that is smoother from one line to the next, each time with other random shifts. That changes the given tables of Seebeck coefficients and conductivities by 5% or less, with a coefficient's size taken as at least 86 μV/K and at most 500. Any that it changes by over 5%, or doesn't give, is null, as is an axis's coefficient wherever its conductivity is. So is any mass or power factor that rests on one, or itself changes by over 10%, or whose best doping isn't settled.", "The highest power factor is sought among the dopings of 10¹⁷ to 10²¹ per cm³ that give the coefficient the carriers' own sign, and leave the Fermi level within 0.5 eV of the gap. At 600 K it is still rising at one of those limits."]}, "run_times": {"this_property": ["r²SCAN+SOC single point with band energies, 4 runs (30 atoms, 18 k-points): from 17 s (bands at 6 k-points) to 92 s (bands at 78 k-points) on 16 vCPUs (AMD EPYC), summing to 3.2 min.", "Gaussian-process model of a hybrid's correction to the bands, 3 runs: 1 to 2 s each on 4 vCPUs (AMD EPYC), summing to 5 s.", "HSE06+SOC single point with band energies, 5 runs (30 atoms, 15 k-points, bands at 6 k-points, light settings): 1.8 to 2.0 min each on 32 vCPUs (AMD EPYC), summing to 9.4 min.", "r²SCAN+SOC single point with band energies, 3 runs (30 atoms, 18 k-points): from 78 s (bands at 65 k-points) to 2.6 min (bands at 66 k-points) on 16 vCPUs (Intel Xeon), summing to 6.4 min.", "BoltzTraP2, band interpolation and Boltzmann transport, 3 runs (30 atoms, 21 bands): from 34 s to 34 s (both of those: 299 irreducible k-points) on 4 vCPUs (AMD EPYC), summing to 1.7 min.", "BoltzTraP2, band interpolation and search for valleys (30 atoms, 21 bands, 108 irreducible k-points): 5 s on 4 vCPUs (AMD EPYC).", "Together these used 7.7 vCPU-hours."]}}